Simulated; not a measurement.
{"formula": "Ca5As2OS", "space_group": "Cmc2_1", "property": "band gap", "method": {"name": "HSE06, without phonons or spin–orbit coupling, but for the values that name the coupling", "program": "dft", "known_error": "In our tests on 150 semiconductors to which it gave 1 to 4 eV, HSE06 missed the measured gap by 0.3 eV on average, and was up to about 1 eV too narrow in ionic ones."}, "notes": ["Coordinates of k are in the reciprocal axes of the conventional cell."], "structure": {"cell": {"a": 4.186, "b": 16.77, "c": 11.892}, "sites": [["Ca", "4a", 0, 0.0084, 0], ["Ca", "4a", 0, 0.1337, 0.2242], ["Ca", "4a", 0, 0.1705, 0.5872], ["Ca", "4a", 0, 0.212, 0.8955], ["Ca", "4a", 0, 0.4635, 0.2417], ["As", "4a", 0, 0.3663, 0.535], ["As", "4a", 0, 0.3915, 0.9102], ["O", "4a", 0, 0.0368, 0.6744], ["S", "4a", 0, 0.2969, 0.2338]], "relaxed_in": "r²SCAN", "starting_structure": "a calculated one from the Alexandria database"}, "values": {"band_gap_eV": 1.93, "gap_type": "direct", "valence_top_at": "zone-boundary point k = (0, 1, 0)", "conduction_bottom_at": "zone-boundary point k = (0, 1, 0)", "least_direct_gap_eV": 1.93, "band_gap_with_spin_orbit_eV": 1.92}, "ground_state": {"method": "r²SCAN", "program": "dft", "energy_above_hull_meV_per_atom": 93, "band_gap_eV": 1.51, "magnetic_order": "none"}, "notes_on_the_results": {"notes": ["The gap with spin–orbit coupling is HSE06's, less the 0.01 eV that the coupling takes from the gap in r²SCAN on this structure."]}, "run_times": {"this_property": ["HSE06 single point with band energies (18 atoms, 24 k-points, bands at 3 k-points): 32 s on 16 vCPUs (AMD EPYC).", "r²SCAN+SOC single point with band energies (18 atoms, 24 k-points, with a search for the band edges over many further k-points): 1.8 min on 16 vCPUs (AMD EPYC).", "Together these used 38 vCPU-minutes.", "Of these, the runs added for a study of the band edges with spin–orbit coupling (methods run: r²SCAN+SOC) used 29 vCPU-minutes.", "A calculation may also rest on runs that weren't added for it."]}}